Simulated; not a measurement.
{"formula": "Mn2InO5", "space_group": "Pbam", "property": "effective masses", "method": {"name": "r²SCAN+U without spin–orbit coupling or phonons, as the bare bands' conductivity masses, averaged over each edge's carriers at 300 K", "program": "The DFT code and BoltzTraP2 26.3.1", "known_error": "We have no test on magnets, whose masses depend strongly on the functional and the U."}, "notes": ["A carrier's mass is the harmonic mean over directions.", "The distance to the next band is the least at one k-point, among the states within 0.1 eV of the edge.", "Spin–orbit coupling on its heavy atoms can change the masses markedly.", "The moments are held in their order, which a real crystal may have lost at 300 K. Another order, even of nearly the same energy, can halve or double a heavy mass.", "Values are capped at 50 mₑ. A heavier mass is only rough, and the interpolation's noise can make it far too light.", "These masses can depend strongly on the U, and with the same U two codes differed by a quarter in one of our tests. Real carriers in such a crystal may hop as small polarons, which are left out.", "Coordinates of k are in the reciprocal axes of the conventional cell.", "The remaining notes are on the crystal's structure and ground state.", "In our tests on oxides, the gap in r²SCAN with a U missed measured ones by 0.5 eV on average, and was about as often too wide as too narrow.", "r²SCAN+U can choose the wrong magnetic order, or give one to a crystal that really has none."], "caution": "Some of these results are doubtful; see the notes after them.", "structure": {"cell": {"a": 7.627, "b": 8.02, "c": 5.62}, "sites": [["Mn", "4e", 0, 0, 0.2437], ["Mn", "4g", 0.1044, 0.3434, 0], ["In", "4h", 0.1537, 0.6469, 0.5], ["O", "4f", 0, 0.5, 0.2369], ["O", "4g", 0.1294, 0.9014, 0], ["O", "4h", 0.1432, 0.9174, 0.5], ["O", "8i", 0.1398, 0.1919, 0.2501]], "relaxed_in": "r²SCAN+U (U = 1.7 eV on Mn)", "starting_structure": "a calculated one from the Materials Project"}, "values": {"electron_mass_mₑ": 1.9, "electron_masses_by_direction_mₑ": {"along c": 0.73, "along b": 4.3, "along a": "over 50"}, "electron_density_of_states_mass_mₑ": 4.8, "effective_density_of_conduction_states_at_300_K_per_cm3": 2.6e+20, "conduction_bottom_at": "zone-boundary point k = (0, 0, 0.5)", "distance_to_the_next_conduction_band_of_its_spin_eV": 0.2, "hole_mass_mₑ": 2.7, "hole_masses_by_direction_mₑ": {"along a": 1.8, "along b": 2.6, "along c": 6.0}, "hole_density_of_states_mass_mₑ": 3.6, "effective_density_of_valence_states_at_300_K_per_cm3": 1.7e+20, "valence_top_at": "zone-boundary point k = (0, 0, 0.5)", "distance_to_the_next_valence_band_of_its_spin_eV": 0.29}, "ground_state": {"method": "r²SCAN+U", "program": "dft", "energy_above_hull_meV_per_atom": 6, "magnetic_order": "antiferromagnetic"}, "notes_on_the_results": {"notes": ["Electrons, whose edge lies at the zone-boundary point k = (0, 0, 0.5): 0.73 mₑ along c, 4.27 along b and 180 along a, with a harmonic mean of 1.87. Their density-of-states mass, with all bands and valleys, is 4.78 mₑ. At the edge's own wavevector, the next band of its spin lies 0.82 eV higher. Among the states within 0.1 eV of the edge, that vertical distance falls to about 0.20 eV.", "The gap of these bands, 1.44 eV, is well under HSE06's, 2.83, but HSE06 can overstate the gaps of such compounds, so either may be the nearer."]}, "run_times": {"this_property": ["r²SCAN+U single point with band energies, 6 runs (32 atoms, 120 k-points, spin-polarised): from 31 s (bands at 22 k-points) to 2.0 min (bands at 320 k-points) on 16 vCPUs (AMD EPYC), summing to 8.7 min.", "BoltzTraP2, band interpolation and Boltzmann transport (32 atoms, 8 bands, 578 irreducible k-points): 25 s on 4 vCPUs (AMD EPYC).", "Together these used 2.3 vCPU-hours."]}}